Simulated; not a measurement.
{"property": "hyperfine couplings of a paramagnetic defect, as ESR and ENDOR would see them", "host": "rock-salt MgO", "formula": "MgO", "defect": "N on a site of O", "symbol": "N_O", "charge": 0, "spin_S": "1/2", "method": "Every coupling is calculated by DFT, and not measured, in the plane-wave PAW program VASP 6.6.1 (a patched build), with the tensors as in Szász, Hornos, Marsman and Gali (Phys. Rev. B 88, 075202). Each is under its method's name: the screened hybrid HSE06; DD-PBE0, an unscreened hybrid with a share of 1/ε∞ = 0.333 of exact exchange (with ε∞ from r²SCAN in our DFT code); the meta-GGA r²SCAN; or the GGA PBEsol. With less exact exchange a trapped carrier tends to spread further. The cell has 160 sites, on r²SCAN's lattice from our DFT code, with the Γ point alone, a cutoff of 405 eV and the PAW files Mg_pv, N and O. The starting structure and the spin came from an earlier search over sites, shapes and spins, in r²SCAN and HSE06 in our DFT code. HSE06 relaxed it at that spin, aiming at forces under 0.05 eV/Å. Each method was then made self-consistent at that one structure and spin, from HSE06's orbitals. The contact term includes VASP's perturbative term for the core's polarisation at N and O, which VASP finds with a GGA's potential in every method. It leaves out the frozen core's polarisation at Mg. The calculation is scalar-relativistic, with no spin–orbit coupling, and so has no g shift and no orbital term. It has no vibrations either. Nuclear spins, moments and abundances are from EasySpin's table, after Stone (IAEA INDC(NDS)-0658 and 0650).", "lab_check": "For nuclei other than transition-metal guests' own, the method passed its check against 73 measured couplings of 45 centres: HSE06's median error in a coupling's size was 7%, with 65 within 30%. DD-PBE0's was 7%, r²SCAN's 10% and PBEsol's 19%. HSE06's median error in 16 measured quadrupole couplings' sizes was 8%, and 58 of 71 centres had the point group of their source's model. Signs weren't checked, and many of the measured values were read from abstracts or from others' tables. Another 8 measured centres have no finished calculation.", "known_error": "In tests in HSE06 on a few centres, the largest coupling of the atom with the most spin changed by up to 7% in a cell twice as large (5 centres, in SiC, AlN, Si₃N₄ and HfO₂), by up to 3% with a higher cutoff and finer grids (9 centres), and by under 1% when relaxed further (10). In the first two of those tests, weaker couplings changed by up to 11% and 6%. All of those were at the Γ point. For five more centres in smaller cells of InGaZnO₄, In₂O₃ and ZnO, three of them at a mean-value point, the higher cutoff and finer grids changed none by over 4%. In narrower gaps the spin reaches further, and the errors are larger: for Se⁺ in Si, in PBEsol, 512 sites on a mesh changed the nearest Si's coupling by about 20%, and a weaker one by over a factor of two. Each PAW file was tested on a few small radicals or free ions, against all-electron X2C in PySCF in the same functional, with the coupling's operator by our own code. Each isotope below has VASP's error in a for the worst test with s-like spin, and for the worst with pure p or d spin, whose a comes from polarisation alone, where there was such a test. Those errors are percentages of the all-electron HSE06 value, and a positive one lies on the side away from zero. With p or d spin, much of r²SCAN's and PBEsol's difference from HSE06 in a is this error in the core's treatment, so b and the atoms' spins compare the functionals more fairly. The field gradients weren't tested in that way. Quadrupole couplings of B, Zn, Ga, Ge and In may be somewhat off. Searching 61 defects again, with three times the random moves, found a lower state at 7 of their 183 stable charges (4%).", "definitions": "Couplings are for H = S·A·I, with the state's whole spin S, and include the sign of the isotope's magnetic moment. The isotropic part a is the contact term. The axial part b is half of the dipolar principal value of largest size, so an axial tensor has a + 2b along its axis and a − b across it. At g = 2, 28.0 MHz splits a line by 1 mT. Vzz is the electric field gradient's principal value of largest size, and η is |Vxx − Vyy|/|Vzz|. In the methods other than HSE06, b and Vzz are from the principal values whose axes lie nearest to HSE06's. An atom's spin is the net spin, in electrons, of all the space that is nearer to it than to any other atom, so a vacancy's is shared among its neighbours. The parts by angular momentum are those within its PAW sphere, which misses much of a diffuse orbital and can take in some of a neighbour's. Places are in Å from the defect's middle. They and the axes are in the Cartesian frame of the primitive cell below. A small v is a vacancy.", "structure_in_HSE06": {"in_words": "One N lies on a 6-fold site of O, with 6 Mg at 2.13 to 2.14 Å.", "atoms_as_element_x_y_z_spin": ["N 0.00 0.00 0.00 0.79", "Mg -0.03 -2.13 -0.03 0.01", "Mg 0.03 2.13 0.03 0.01", "Mg 0.03 -0.03 -2.14 0.01", "Mg -0.03 0.03 2.14 0.01", "Mg -2.14 -0.03 0.03 0.01", "Mg 2.14 0.03 -0.03 0.01"]}, "spin_on_all_atoms_by_element": {"HSE06": {"Mg": 0.07, "N": 0.79, "O": 0.14}, "DD-PBE0": {"Mg": 0.07, "N": 0.8, "O": 0.13}, "r²SCAN": {"Mg": 0.06, "N": 0.77, "O": 0.17}, "PBEsol": {"Mg": 0.06, "N": 0.69, "O": 0.24}}, "isotopes": {"¹⁴N": {"I": "1", "γ/2π_MHz/T": 3.078, "Q_barn": 0.02044, "natural_abundance_percent": 99.632, "tests_on_radicals": {"with s-like spin": {"all_electron_a_in_HSE06_MHz": 127, "VASP's_error_percent": {"HSE06": 2, "r²SCAN": 13, "PBEsol": 5}}, "with pure p spin": {"all_electron_a_in_HSE06_MHz": 26.2, "VASP's_error_percent": {"HSE06": 6, "r²SCAN": 67, "PBEsol": 22}}, "VASP's_error_in_b_in_HSE06_percent": 3}}, "¹⁷O": {"I": "5/2", "γ/2π_MHz/T": -5.774, "Q_barn": -0.0256, "natural_abundance_percent": 0.038, "tests_on_radicals": {"with s-like spin": {"all_electron_a_in_HSE06_MHz": -275, "VASP's_error_percent": {"HSE06": 3, "r²SCAN": 15, "PBEsol": 6}}, "with pure p spin": {"all_electron_a_in_HSE06_MHz": -58.8, "VASP's_error_percent": {"HSE06": 5, "r²SCAN": 69, "PBEsol": 19}}, "VASP's_error_in_b_in_HSE06_percent": 2}}, "²⁵Mg": {"I": "5/2", "γ/2π_MHz/T": -2.608, "Q_barn": 0.199, "natural_abundance_percent": 10.0, "tests_on_radicals": {"with s-like spin": {"all_electron_a_in_HSE06_MHz": -177, "VASP's_error_percent": {"HSE06": 0, "r²SCAN": -6, "PBEsol": 0}}, "VASP's_error_in_b_in_HSE06_percent": 1}}}, "about_the_shells": "No symmetry was imposed on the runs. The approximate point group has those of the crystal's operations that keep the nearby atoms within 0.07 Å (0.2 Å in a flexible network, if its bonds match), and the main spins and their couplings within 15%, in HSE06 or on a mesh if one was run. Spins and tensors are averaged over it, since the supercell and its k-point often have less symmetry than the defect. Where they split like nuclei by more than that, the group found is too low. A shell is the nuclei of one element that lie about as far from the defect's middle and whose principal values match within about 5% of the largest, by symmetry or by chance. Its values are their mean, and its place, neighbours and axis are those of one of them. Only the defect's own atoms, those with the most spin and the most strongly coupled are given, and none that lies nearly as close to the defect's image in the next cell. The values are for one frozen structure, whose spin can be gathered on fewer atoms than ESR finds. A real centre that hops or tunnels between like distortions shows their average, and one on another of the host's sites may differ.", "approximate_point_group": "D3d", "shells": [{"nucleus": "¹⁴N", "count": 1, "role": "the defect's own and the one with the most spin in HSE06", "place_Å": "0.00 0.00 0.00", "neighbours": "6 Mg at 2.13 to 2.14 Å", "spin_on_each_atom": {"HSE06": 0.787, "DD-PBE0": 0.803, "r²SCAN": 0.767, "PBEsol": 0.695}, "spin_in_its_sphere_in_HSE06": {"s": 0.015, "p": 0.504}, "isotropic_a_MHz": {"HSE06": 11.2, "DD-PBE0": 11.6, "r²SCAN": 33.5, "PBEsol": 11.5}, "core's_part_of_a_in_HSE06_MHz": -35.2, "axial_b_MHz": {"HSE06": 35.7, "DD-PBE0": 36.2, "r²SCAN": 35.4, "PBEsol": 31.4}, "principal_values_in_HSE06_MHz": [82.5, -24.5, -24.5], "axis_of_b_in_HSE06": "0.58 -0.58 0.58", "quadrupole_coupling_eQVzz/h_MHz": {"HSE06": 6.87, "DD-PBE0": 6.98, "r²SCAN": 6.71, "PBEsol": 6.06}, "η_in_HSE06": 0.0}, {"nucleus": "¹⁷O", "count": 6, "place_Å": "0.01 2.09 -2.09", "from_the_nearest_atom_with_the_most_spin_Å": 2.96, "neighbours": "6 Mg at 2.10 to 2.12 Å", "spin_on_each_atom": {"HSE06": 0.024, "DD-PBE0": 0.022, "r²SCAN": 0.029, "PBEsol": 0.037}, "spin_in_its_sphere_in_HSE06": {"s": 0.001, "p": 0.022}, "isotropic_a_MHz": {"HSE06": -6.31, "DD-PBE0": -6.78, "r²SCAN": -7.56, "PBEsol": -4.28}, "core's_part_of_a_in_HSE06_MHz": 3.49, "axial_b_MHz": {"HSE06": -4.47, "DD-PBE0": -4.11, "r²SCAN": -5.18, "PBEsol": -6.15}, "principal_values_in_HSE06_MHz": [-15.3, -1.84, -1.83], "axis_of_b_in_HSE06": "0.04 0.71 -0.71", "quadrupole_coupling_eQVzz/h_MHz": {"HSE06": -0.32, "DD-PBE0": -0.28, "r²SCAN": -0.38, "PBEsol": -0.5}, "η_in_HSE06": 0.52}, {"nucleus": "²⁵Mg", "count": 6, "place_Å": "-0.03 0.03 2.14", "from_the_nearest_atom_with_the_most_spin_Å": 2.14, "neighbours": "5 O at 2.07 to 2.12 Å and 1 N at 2.14 Å", "spin_on_each_atom": {"HSE06": 0.011, "DD-PBE0": 0.012, "r²SCAN": 0.009, "PBEsol": 0.009}, "spin_in_its_sphere_in_HSE06": {"p": 0.002, "d": 0.002}, "isotropic_a_MHz": {"HSE06": -0.31, "DD-PBE0": -0.55, "r²SCAN": 0.15, "PBEsol": 0.36}, "axial_b_MHz": {"HSE06": -0.87, "DD-PBE0": -0.89, "r²SCAN": -0.84, "PBEsol": -0.73}, "principal_values_in_HSE06_MHz": [-2.06, 0.57, 0.56], "axis_of_b_in_HSE06": "-0.11 0.11 0.99", "quadrupole_coupling_eQVzz/h_MHz": {"HSE06": -2.57, "DD-PBE0": -2.47, "r²SCAN": -2.93, "PBEsol": -3.1}, "η_in_HSE06": 0.23}, {"nucleus": "¹⁷O", "count": 6, "place_Å": "2.13 0.00 -2.13", "from_the_nearest_atom_with_the_most_spin_Å": 3.01, "neighbours": "6 Mg at 2.08 to 2.11 Å", "spin_on_each_atom": {"HSE06": -0.002, "DD-PBE0": -0.002, "r²SCAN": -0.002, "PBEsol": -0.002}, "spin_in_its_sphere_in_HSE06": {"p": -0.001}, "isotropic_a_MHz": {"HSE06": 1.65, "DD-PBE0": 1.7, "r²SCAN": 1.96, "PBEsol": 1.65}, "core's_part_of_a_in_HSE06_MHz": -0.16, "axial_b_MHz": {"HSE06": -0.12, "DD-PBE0": -0.11, "r²SCAN": -0.08, "PBEsol": -0.12}, "principal_values_in_HSE06_MHz": [1.81, 1.74, 1.4], "axis_of_b_in_HSE06": "-0.71 0.00 0.71", "quadrupole_coupling_eQVzz/h_MHz": {"HSE06": 0.37, "DD-PBE0": 0.36, "r²SCAN": 0.39, "PBEsol": 0.41}, "η_in_HSE06": 0.54}, {"nucleus": "¹⁷O", "count": 6, "place_Å": "-4.20 4.20 0.00", "from_the_nearest_atom_with_the_most_spin_Å": 5.94, "neighbours": "6 Mg at 2.10 Å", "spin_on_each_atom": {"HSE06": 0.001, "DD-PBE0": 0.001, "r²SCAN": 0.002, "PBEsol": 0.003}, "spin_in_its_sphere_in_HSE06": {"p": 0.001}, "isotropic_a_MHz": {"HSE06": -0.22, "DD-PBE0": -0.21, "r²SCAN": -0.4, "PBEsol": -0.3}, "core's_part_of_a_in_HSE06_MHz": 0.15, "axial_b_MHz": {"HSE06": -0.23, "DD-PBE0": -0.19, "r²SCAN": -0.32, "PBEsol": -0.52}, "principal_values_in_HSE06_MHz": [-0.68, 0.02, -0.01], "axis_of_b_in_HSE06": "0.71 -0.71 -0.05", "quadrupole_coupling_eQVzz/h_MHz": {"HSE06": -0.05, "DD-PBE0": -0.04, "r²SCAN": -0.06, "PBEsol": -0.09}}], "agreement_between_methods": {"about": "Each is against HSE06. The overlap is 1 − Σ|s − s′|/Σ(|s| + |s′|) over all atoms, and is 1 where their spins are the same. The counts and the mean are over the shells above that have a principal value of 5 MHz or more in HSE06, and the mean is of the changes' sizes, in the principal value whose axis lies nearest to that of HSE06's largest.", "DD-PBE0": {"overlap_of_the_atoms'_spins": 0.98, "shells_with_the_same_sign_of_a": "2 of 2", "same_strongest_shell": true, "mean_change_in_the_largest_principal_value_percent": 2}, "r²SCAN": {"overlap_of_the_atoms'_spins": 0.97, "shells_with_the_same_sign_of_a": "2 of 2", "same_strongest_shell": true, "mean_change_in_the_largest_principal_value_percent": 22}, "PBEsol": {"overlap_of_the_atoms'_spins": 0.9, "shells_with_the_same_sign_of_a": "2 of 2", "same_strongest_shell": true, "mean_change_in_the_largest_principal_value_percent": 9}}, "host_crystal": {"space_group": "Fm-3m", "primitive_cell_Å": ["2.1019 -2.1019 0.0000", "-2.1019 0.0000 -2.1019", "2.1019 2.1019 0.0000"], "supercell_matrix": [[1, 4, 5], [-1, -2, 3], [3, -2, -1]], "nearest_image_Å": 12.6}, "run_times": ["a rough start in PBEsol or PBEsol+U, an HSE06 relaxation, and the couplings in HSE06 and then in the three other methods, in VASP (160 atoms): 2,404 s on 16 vCPUs (AMD EPYC)."]}